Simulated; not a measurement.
{"formula": "Ti4Mn2In5", "space_group": "P2/m", "property": "orbital make-up of the electronic states", "method": {"name": "r²SCAN, with Löwdin's projections of the states", "program": "our DFT code", "known_error": "In our tests on 61 crystals, our DFT code and VASP agreed within 0.05 eV on a centre and 1 point on a share nine times in ten, but another choice of orbitals often changes a share by 10 to 60% of itself, and typically moves a centre by 0.1 eV, or by 0.3 for an early metal's d and 0.7 for a metal's p."}, "notes": ["Our DFT code projects the states on free atoms' orbitals, made orthogonal by Löwdin's method, and our own script averages over energy, so counts and shares are approximate.", "A shell's centre is the mean energy of the middle 80% of its filled states, over all its element's atoms, and its marks are the means around their 10% and 90% points. Its count includes its share of the bonds, so a formally empty shell has one too.", "Energies are from the Fermi level, and states are counted down to −12 eV, or −17 for Ti 3d, In 5s and In 5p. A shell may have gaps between its marks, so its centre is a mean and needn't be a level. Weight in a distant band can pull a mark far out, and the centre too.", "Densities of states are of both spins, and are converged to about 5%, except beside narrow peaks and in dips. Those at the Fermi level are averaged over about 0.1 eV, so beside a steep edge they take in its tail.", "The rest of the states lies in shells that aren't named, such as most elements' outer s, or in no orbital, as between the atoms. Most metals' empty p shells aren't projected on, so their neighbours' counts and shares take in part of that weight.", "These states are calculated without spin–orbit coupling, which would split In 5p.", "The remaining notes are on the crystal's structure and ground state.", "r²SCAN can give a metal moments that are too large, or that the real one lacks, and can choose the wrong order."], "values": {"filled_shells": {"Ti 3d": {"electrons_per_atom": 3.0, "centre_eV": -1.59, "lower_mark_eV": -3.9, "upper_mark_eV": -0.3}, "Mn 3d": {"electrons_per_atom": 5.7, "centre_eV": -2.58, "lower_mark_eV": -3.8, "upper_mark_eV": -1.0}, "In 5s": {"electrons_per_atom": 1.1, "centre_eV": -5.97, "lower_mark_eV": -8.7, "upper_mark_eV": -2.3}, "In 5p": {"electrons_per_atom": 2.3, "centre_eV": -3.15, "lower_mark_eV": -7.2, "upper_mark_eV": -0.8}}, "states_at_the_fermi_level_per_eV_per_atom": 0.53, "mean_states_per_eV_per_atom_in_ranges_from_the_fermi_level": {"−1.5 to 0 eV": 0.74, "−0.3 to 0 eV": 0.53, "0 to 0.3 eV": 0.72, "0 to 1.5 eV": 0.9}, "shares_at_the_fermi_level_percent": {"Ti 3d": 59, "Mn 3d": 18, "In 5p": 15, "In 5s": 3, "the rest": 6}, "states_at_the_fermi_level_per_eV_per_atom_of_its_element": {"Ti 3d": 0.85, "Mn 3d": 0.51, "In 5s": 0.031, "In 5p": 0.18}}, "structure": {"cell": {"a": 7.462, "b": 3.098, "c": 9.031, "beta": 94.87}, "sites": [["Ti", "2m", 0.3002, 0, 0.1507], ["Ti", "2m", 0.2969, 0, 0.5677], ["Mn", "2n", 0.4209, 0.5, 0.3664], ["In", "1b", 0, 0.5, 0], ["In", "2n", 0.0399, 0.5, 0.3364], ["In", "2n", 0.3552, 0.5, 0.8633]], "relaxed_in": "r²SCAN", "starting_structure": "a calculated one from the Open Quantum Materials Database"}, "ground_state": {"method": "r²SCAN", "program": "our DFT code", "energy_above_hull_meV_per_atom": 45, "magnetic_order": "antiferromagnetic"}, "notes_on_the_results": {"notes": ["Within 1.5 eV of the Fermi level the density of states, per eV and atom and averaged over about 0.1 eV, is highest (1.21) at +1.30 eV. Within 1.5 eV of the Fermi level it is lowest (0.48) at −0.10 eV."]}, "run_times": {"this_property": ["Our DFT code, r²SCAN single point with density of states (22 atoms, 132 k-points, 756-point k-mesh for the density of states, spin-polarised): 4.3 min on 16 vCPUs (AMD EPYC)."]}}